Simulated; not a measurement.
{"formula": "Hf3Ni4Bi4", "space_group": "I-42m", "property": "point defect", "of": {"defect": "Bi vacancy", "site": ["Bi", "4e", 0, 0, 0.2686]}, "method": {"name": "r²SCAN supercell at one k-point, searched from several starting structures in PBEsol, corrected for its size, and set against HSE06's band edges", "program": "VASP 6.6.1, with our DFT code for the band edges and the permittivity, and pydefect 0.10.1 for the correction"}, "notes": ["This method has missed carriers that trap themselves on low-spin Co in its oxides, so it may miss one on Ni here, and a level near a band edge may in truth be deeper.", "The remaining notes are on the crystal's structure and ground state.", "Without spin–orbit coupling, the gap in r²SCAN of a compound of Pb, Bi or Po can be far wider than the real one, as it is in PbTe and Bi₂Te₃."], "caution": "Some of these results are doubtful; see the notes after them.", "structure": {"cell": {"a": 6.18, "c": 12.161}, "sites": [["Hf", "2a", 0, 0, 0], ["Hf", "4d", 0, 0.5, 0.25], ["Ni", "8i", 0.2339, 0.2339, 0.1305], ["Bi", "4c", 0, 0.5, 0], ["Bi", "4e", 0, 0, 0.2686]], "relaxed_in": "r²SCAN", "starting_structure": "a calculated one from the Open Quantum Materials Database"}, "values": {"host_band_gap_eV": 0.56, "stable_charges": [1, 0], "further_charges_may_be_stable": true, "transition_levels": [{"charges": "+1/0", "above_valence_band_eV": 0.34, "below_conduction_band_eV": 0.22}], "formation_energy_with_fermi_level_at_valence_band_top_eV": {"+3": 4.84, "+2": 4.4, "+1": 3.99, "0": 4.33}, "formation_energy_with_fermi_level_in_mid_gap_eV": 4.27, "growth_for_these_energies": {"favours_the_defect": "most", "chemical_potentials_from_elements_at_0_K_eV": {"Bi": -0.04}, "in_equilibrium_with": ["solid HfNi₃ from the Materials Project", "solid HfNiBi from Alexandria"]}, "opposite_growth": {"chemical_potentials_from_elements_at_0_K_eV": {"Bi": 0.0}, "in_equilibrium_with": ["elemental Bi"], "adds_to_formation_energy_eV": 0.04}, "unpaired_electrons": {"+1": 0, "0": 1}, "capture_of_a_carrier": {"charge_before": 0, "captures": "hole", "zero_phonon_line_eV": 0.34, "relaxation_energy_eV": 0.11, "mean_phonon_energy_meV": 12, "huang_rhys_factor": 9.1, "classical_barrier_to_nonradiative_capture_eV": 0.11, "emission_peak_if_radiative_eV": 0.22, "emission_width_at_300_K_eV": 0.18}}, "ground_state": {"method": "r²SCAN", "program": "our DFT code", "energy_above_hull_meV_per_atom": 0, "magnetic_order": "none"}, "notes_on_the_results": {"notes": ["Charges from +3 to −3 were calculated, in a supercell of 55 atoms whose images lie 11.5 Å apart. There, at one mean-value k-point, away from Γ, VASP relaxed 20 defect structures with PBEsol, and then, with r²SCAN, the best at each charge that the defect held. A relaxation stops, often at its first step in the second functional, once it is predicted to gain under 4 meV more in the first or 8 meV in the second, and that gain is counted. One that runs out of steps may have up to 50 meV left. The size correction (after Kumagai and Oba) uses a static permittivity of 24 to 25 by axis. Of two sites it is on the one that is lowest at a charge of +1, by 0.12 eV in PBEsol. Its other charges were started only there, and on another site its levels may differ.", "Aligned by the mean electrostatic potential, HSE06's valence-band top lies 0.13 eV below r²SCAN's, and its conduction-band bottom 0.07 eV below r²SCAN's, whose gap is 0.49 eV with the supercell's settings. These values leave out spin–orbit coupling, which hardly changes the ground state's gap. Unless it is said below, a deep level stays put while those edges move, so its depth changes by that edge's shift.", "At a charge of −1 the electron has a wide orbital made of the band's own states, so that electron's energy is counted from the conduction-band bottom, and moves with it from r²SCAN to HSE06.", "At a charge of +1, its 4 nearest Ni (at first 2.64 Å away) move about 0.1 Å inwards, and its 4 nearest Hf (at first 3.10 Å away) move by under 0.05 Å on average. At a charge of 0, with one unpaired electron and 52% of the atoms' spin on five Hf, its 4 nearest Ni (at first 2.64 Å away) move about 0.05 Å inwards, and its 4 nearest Hf (at first 3.10 Å away) move by under 0.05 Å on average. At a charge of −1, its 4 nearest Ni (at first 2.64 Å away) move by under 0.05 Å on average, and its 4 nearest Hf (at first 3.10 Å away) move about 0.05 Å inwards.", "At a charge of 0 the defect can capture a hole from the valence-band top, which frees 0.34 eV. The atoms then move, by 3.1 amu^½ Å in mass-weighted distance, and give 0.11 eV to phonons, so the emission peaks at 0.22 eV. By the forces that set off that motion, the phonons' mean energy is 12 meV, and so the Huang–Rhys factor is 9.1. That makes the band 0.09 eV wide at half its height in the cold, and 0.18 eV at 300 K. The two states' parabolas cross 0.11 eV up, which is the classical barrier to capture without light. Any error in HSE06's gap passes into these energies. Stiff modes rule the phonons' mean energy, so the Huang–Rhys factor is a lower bound. In our tests in GaN, this method's emission peaks were 0.15 to 0.9 eV too low.", "The energy at a charge of −1 turns on whether one of its orbitals shifts with a band edge from r²SCAN to HSE06, so neither that nor its levels are settled. Whether a charge more negative than 0 is stable isn't known, since that turns on an energy that this method can't give.", "These numbers aren't settled, and are only for information. With the Fermi level at the valence-band top, the formation energy came out at 4.70 eV at a charge of −1, 5.54 eV at −2 and 6.40 eV at −3. Counted from the valence-band top, the runs put the level (0/−1) at 0.38 eV.", "At a charge of +3 and +2, where it isn't stable, the last carriers may be the band's own, which only so small a cell holds near the defect."], "on_the_method": {"known_error": "This sort of defect wasn't checked systematically, but donors' levels deeper than 0.1 eV were 0.4 eV from measured ones on average, and anion vacancies' 0.6 eV; formation energies were 0.5 eV off for Schottky and Frenkel pairs, nearly all in halides, and a like calculation of neutral oxygen vacancies was 0.8 eV off."}}, "run_times": {"this_property": ["Our DFT code, r²SCAN single point (11 atoms, 36 k-points): 15 s on 4 vCPUs (Intel Xeon).", "Our DFT code, HSE06 single point with band energies (11 atoms, 75 k-points, bands at 8 k-points): 2.6 min on 16 vCPUs (AMD EPYC).", "Our DFT code, r²SCAN single point with band energies (11 atoms, 75 k-points, bands at 4 k-points): 20 s on 4 vCPUs (Intel Xeon).", "Our DFT code, r²SCAN DFPT Γ-point phonons, permittivity and Born charges with their ground state (11 atoms, 5×5×5 k-mesh, 7×7×7 k-mesh for the density and further k-points of its own for the field's response): 3.6 min on 16 vCPUs (Intel Xeon).", "pydefect, finite-size charge corrections, 28 runs: 2 to 3 s each on 4 vCPUs (AMD EPYC), summing to 59 s.", "Its runs, timed or not, include those on the perfect crystal, and any on an element, but not those behind its hull of competing phases."]}}